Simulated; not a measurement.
{"property": "core-level binding energies and their shifts (XPS)", "surface": "4H-SiC(0001), with one H on each top Si atom", "species": "What this step leaves on the surface.", "step": "Ligand exchange on a hydrogen-ended face, on 4H-SiC(0001), with one H on each top Si atom: SiMe₃(NMe₂) binds at Si–H and loses NMe₂ as HNMe₂", "equation": "Si–H* + SiMe₃(NMe₂) → Si–SiMe₃* + HNMe₂", "notation": "A star marks what is bound to the surface. Me is methyl and NMe₂ is dimethylamido.", "molecules": ["SiMe₃(NMe₂), (dimethylamino)trimethylsilane (DMATMS)", "HNMe₂, dimethylamine"], "structure_from": "r²SCAN+rVV10 in our DFT code relaxed it, after a search with a learned potential. In that functional the step's energy is +0.83 eV, where a negative one is downhill. That doesn't show that the step occurs, and the product may have lower forms.", "series": ["Core levels after a step on several surfaces: SiMe₃(NMe₂) binds at X–H and loses NMe₂ as HNMe₂, changing the surface"], "slab": "The slab was cut from the bulk crystal, with 4 bilayers and an H-capped back. The lowest bilayer and its H are held. Here its cell has 51 C, 49 Si and 32 H in all, on 0.98 nm², which makes 1.02 of the added species per nm². It ends on a hexagonally stacked bilayer, which is one of this polytype's two sorts of terrace.", "definition": "A binding energy is the energy that takes one electron out of that atom's core shell, with the other electrons relaxed and the nuclei held, as in the main line of an X-ray photoelectron spectrum (XPS). It counts from the clean face's vacuum level, with the substrate's own lines held where they are on the clean face, as spectra are aligned in practice. A measured spectrum counts from the sample's Fermi level, and so lies several eV lower, so it's the distances between the lines here, the substrate's included, that compare with one. A shift is this line less the other, so that a positive one is a higher binding energy. Its initial-state part is the change in the depth of the shell's Kohn–Sham level without a hole, and its final-state part is the rest, which is negative where the hole is better screened. Satellites, multiplets and vibrations are left out.", "method": "Plane-wave PAW DFT in VASP 6.6.1, in r²SCAN, HSE06 and PBEsol, all on that one structure, with a cutoff of 450 eV, real-space projectors, Gaussian smearing of 0.05 eV, the Γ point, and the Coulomb kernel cut off across the vacuum. The PAW files are C, Si_GW and H. Each energy is the difference of two self-consistent total energies, with and without the hole (ΔSCF). The hole is spherical and has no spin, and the rest of the core is frozen. The runs have no spin. The electron leaves the slab. Our own classical correction turns the thin slab, with a hole in every cell, into a thick solid with one hole. It treats the hole as a charge in a layered dielectric (after Komsa and Pasquarello, Phys. Rev. Lett. 110, 095505, 2013), whose permittivity is the slab's own answer to a field in r²SCAN. With a hole the bands' fillings are held, with few or no empty bands, so VASP's warnings of too few bands and of their order are expected. The energy is minimised until a step gains under 3 meV, or for at most 16 steps (twice, if those still gain over 30), in PBEsol from the ground state's orbitals, and then in each other functional from the last one's. That aims at the state which grows out of the ground state, though where the hole pulls an empty level down, electrons can drift into it. Charges are Bader's, from critic2, and count the hole's own. They're only a rough guide to a shift, since a hole makes its atom's basin swell, and the border between two atoms of one element moves easily. So a species' gain of Bader electrons overstates what the hole draws from the slab, most of all where its atom is bonded to the surface. A bond here is a distance within about 0.4 Å of the sum of two covalent radii. For H that is 0.3 Å, so a line's fragment may be named without an H that bridges to the surface.", "scale": "The calculation gives only differences, so each functional is made to match one measured line of each element, which no shift depends on: Si 2p3/2 at 107.1 eV in SiH4 gas (our estimate from the 107.3 eV that Ozaki et al., 2016 give for Si 2p, which we take for the doublet's centre); C 1s at 290.84 eV in CH4 gas (as given by Wang and Chong, 2025).", "known_errors": "Our lab check was on bare and ended faces of Si, Ge, diamond and SiC, small organic molecules on Si and Ge, and bare III–V faces. r²SCAN missed 31 measured shifts between two lines of one element in one sample by 0.12 eV on average, or 25% of their mean size (HSE06 by 0.12 eV and PBEsol by 0.14 eV), and by 0.6 at most, and had the right sign in 24 of the 25 of 0.2 eV or more. It missed 6 distances between lines of unlike elements by 0.17 eV on average, or 0.06% (HSE06 by 0.16 eV and PBEsol by 0.24 eV), and by 0.3 at most. In a change of those from one species or surface to another it missed by 0.23 eV, or 25% of the changes' mean size. That met our own marks. It had no case like this one, with such a species on this sort of substrate, so these values' errors may be larger. On the molecules by which we chose the PAW files, r²SCAN's shifts differed on average from those of all-electron PySCF, whose whole core relaxes, by 0.18 eV for Si (7%; 6 molecules; 0.11 eV in the final-state part alone) and 0.05 eV for C (1%; 10 molecules; 0.03 eV in the final-state part alone). In tests on a few insulators and semiconductors, a line moved by 0.03 eV on average and 0.16 at most with the holes twice as far apart, at the same coverage (21 holes, in PBEsol); by 0.03 eV on average and 0.10 at most with a thicker slab (9 holes, in PBEsol); by 0.01 eV on average and 0.08 at most with a finer k-mesh (15 holes, in PBEsol); by 0.03 eV on average and 0.13 at most with a cutoff of 600 eV and exact projectors (9 holes, in r²SCAN). Between our thin slabs of one compound, the distance of the substrate's own lines from each other varies by up to about 0.4 eV (0.7 in SrTiO₃). No shift of a surface species from a free molecule was checked against measurements, and such a one also has the error of the face's vacuum level. The lines are for this coverage, and include the field of the species in the other cells. In three PBEsol tests outside metals, a quarter of the coverage moved a line by 0.14 to 0.37 eV, or 14 to 27% of the species' change to the vacuum level. A line also depends on its structure: bonds 0.02 Å shorter moved one molecule's Hf 4f by 0.22 eV.", "substrate": {"about": "Its own lines are of a hole on one atom near the clean slab's middle, which is only 4 Å under its outermost atoms, moved by their initial-state shifts to the mean of that element's atoms there.", "binding_energy_eV": {"Si 2p3/2": {"r²SCAN": 105.63, "HSE06": 105.64, "PBEsol": 105.58}, "C 1s": {"r²SCAN": 287.96, "HSE06": 288.04, "PBEsol": 288.17}}, "electronic_permittivity_in_the_slab's_middle_in_r²SCAN": 6.7, "change_of_the_vacuum_level_from_the_clean_face's_in_r²SCAN_eV": -0.35}, "lines": [{"line": "Si 2p3/2", "atom": "Si1", "which_is": "Si in C3H9Si, bonded to 3 C, and to Si of the surface", "atoms_like_it_with_itself": 1, "bond_lengths_ang": {"C": [1.88, 1.88, 1.88], "surface Si": [2.49]}, "height_over_the_clean_face's_outermost_heavy_atom_ang": 2.6, "binding_energy_eV": {"r²SCAN": 104.86, "HSE06": 104.89, "PBEsol": 104.92}, "shifts": [{"from": "the substrate's own line", "eV": {"r²SCAN": -0.77, "HSE06": -0.75, "PBEsol": -0.66}, "initial-state_part_in_r²SCAN_eV": -1.18, "final-state_part_in_r²SCAN_eV": 0.41}, {"from": "free SiMe3(NMe2)'s Si bonded to N and 3 C", "eV": {"r²SCAN": -0.99, "HSE06": -0.98, "PBEsol": -0.94}, "initial-state_part_in_r²SCAN_eV": 0.75, "final-state_part_in_r²SCAN_eV": -1.74}], "in_r²SCAN": {"bader_charge_without_and_with_the_hole_e": [2.15, 0.96], "species'_gain_of_bader_electrons_with_the_hole": 0.77, "correction_for_the_hole's_images_already_included_eV": 3.58}}, {"line": "C 1s", "atom": "C2", "which_is": "C in C3H9Si, bonded to 3 H and Si", "atoms_like_it_with_itself": 3, "bond_lengths_ang": {"H": [1.09, 1.09, 1.1], "Si": [1.88]}, "height_over_the_clean_face's_outermost_heavy_atom_ang": 3.4, "binding_energy_eV": {"r²SCAN": 288.83, "HSE06": 288.84, "PBEsol": 288.87}, "shifts": [{"from": "the substrate's own line", "eV": {"r²SCAN": 0.87, "HSE06": 0.8, "PBEsol": 0.71}, "initial-state_part_in_r²SCAN_eV": -0.57, "final-state_part_in_r²SCAN_eV": 1.44}, {"from": "free SiMe3(NMe2)'s C bonded to 3 H and Si", "eV": {"r²SCAN": -0.84, "HSE06": -0.86, "PBEsol": -0.87}, "initial-state_part_in_r²SCAN_eV": 0.57, "final-state_part_in_r²SCAN_eV": -1.41}], "in_r²SCAN": {"bader_charge_without_and_with_the_hole_e": [-0.72, -1.4], "species'_gain_of_bader_electrons_with_the_hole": 0.36, "correction_for_the_hole's_images_already_included_eV": 3.73}}, {"line": "Si 2p3/2", "atom": "Si3", "which_is": "surface Si bonded to 3 C, and to Si of the species", "atoms_like_it_with_itself": 1, "bond_lengths_ang": {"C": [1.91, 1.91, 1.91], "species Si": [2.49]}, "height_over_the_clean_face's_outermost_heavy_atom_ang": 0.1, "binding_energy_eV": {"r²SCAN": 105.35, "HSE06": 105.39, "PBEsol": 105.36}, "shifts": [{"from": "the substrate's own line", "eV": {"r²SCAN": -0.28, "HSE06": -0.25, "PBEsol": -0.22}, "initial-state_part_in_r²SCAN_eV": -0.19, "final-state_part_in_r²SCAN_eV": -0.09}], "in_r²SCAN": {"bader_charge_without_and_with_the_hole_e": [1.91, 0.84], "correction_for_the_hole's_images_already_included_eV": 3.23}}], "agreement_of_the_functionals": {"shifts_whose_sign_they_agree_on": 5, "shifts_whose_sign_they_disagree_on": 0, "their_mean_span": "0.08 eV, or 10% of the shifts' mean size"}, "clean_face's_top_atoms'_binding_energies_in_r²SCAN_eV": ["Si bonded to H and 3 C, 0.0 Å deep: 105.52", "C bonded to 4 Si, 0.6 Å deep: 288.00"], "structure": {"about": "In Å, with z along the outward normal. The atoms with lines are numbered, and the rest of the species and the slab's nearest atoms follow.", "cell_ang": [[10.652, 0.0, 0.0], [-5.326, 9.225, 0.0], [0.0, 0.0, 24.0]], "atoms": ["Si1 0.00 0.00 0.00", "C2 1.54 0.73 0.80", "Si3 0.00 0.00 -2.49", "C -0.14 -1.70 0.80", "H 0.74 -2.33 0.63", "H -0.20 -1.50 1.87", "H -1.02 -2.26 0.50", "H 1.64 1.81 0.63", "H 2.47 0.25 0.50", "H 1.41 0.57 1.87", "C -1.41 0.97 0.80", "H -1.44 2.02 0.52", "H -1.21 0.91 1.87", "H -2.39 0.53 0.62", "C -0.88 -1.53 -3.22", "C -0.89 1.53 -3.22", "C 1.77 0.01 -3.22", "H -2.78 1.59 -1.19", "H 0.02 -3.20 -1.19", "H 2.76 1.62 -1.19", "H 2.68 -1.58 -1.15", "H 0.03 3.11 -1.15", "H -2.70 -1.53 -1.15", "Si 2.67 -1.54 -2.64", "Si 0.00 3.08 -2.64", "Si -2.67 -1.54 -2.64", "Si 2.68 1.55 -2.66", "Si -2.68 1.55 -2.66", "Si 0.00 -3.10 -2.66", "Si -0.88 -1.53 -5.12", "Si -0.88 1.53 -5.12", "Si 1.77 0.00 -5.12", "C 0.00 0.00 -5.77", "H 5.32 0.01 -1.16", "H -2.64 -4.61 -1.16", "H -2.67 4.60 -1.16"]}, "run_times": ["the ground state of a slab in VASP, in PBEsol and then r²SCAN and then HSE06, with its answer to a field (132 atoms): 946 s on 16 vCPUs (AMD EPYC).", "a core hole of a slab in VASP, in PBEsol and then r²SCAN and then HSE06, 3 runs (132 atoms): 296 to 529 s each on 16 vCPUs (AMD EPYC, Intel Xeon)."]}